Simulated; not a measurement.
{"formula": "K6Yb3P5S20", "space_group": "C2/c", "property": "a calculation that gave no result", "of": "relaxed structure and ground state", "method": {"name": "rev-vdW-DF2", "program": "VASP 6.6.1", "in_general": "The crystal is relaxed with density functional theory in VASP, a plane-wave PAW code, using rev-vdW-DF2, a nonlocal van der Waals functional, with spin. DFT starts from a learned potential's guess (PET-MAD or PET-OMat) where that lies near the starting structure, and from the starting structure too where the guess goes far. A few collinear magnetic orders are tried wherever a moment survives, and the relaxation keeps the starting symmetry unless such an order lowers it. All this is at 0 K, for perfectly ordered crystals, without zero-point energy, spin–orbit coupling or a Hubbard U. VASP gives the energies, forces and stresses, and our own optimiser moves the atoms and the cell, with the stress corrected for the finite cutoff."}, "notes": ["Its times may leave out other runs that it had begun."], "structure": {"relaxed_in": null, "starting_structure": "a measured one from the Crystallography Open Database", "before_relaxation": {"space_group": "C2/c", "cell": {"a": 27.12, "b": 12.551, "c": 25.193, "beta": 118.94}, "sites": [["K", "8f", 0.0308, 0.1786, 0.0217], ["K", "8f", 0.0686, 0.2107, 0.2303], ["K", "8f", 0.0722, 0.2054, 0.732], ["K", "8f", 0.1682, 0.3326, 0.577], ["K", "8f", 0.1779, 0.4018, 0.3624], ["K", "8f", 0.2178, 0.2899, 0.0736], ["Yb", "8f", 0.0141, 0.4903, 0.8775], ["Yb", "8f", 0.125, 0.0062, 0.4374], ["Yb", "8f", 0.2327, 0.0302, 0.2434], ["P", "8f", 0.0674, 0.2624, 0.4078], ["P", "8f", 0.0831, 0.2621, 0.9056], ["P", "8f", 0.1267, 0.4623, 0.69], ["P", "8f", 0.1697, 0.0006, 0.5947], ["P", "8f", 0.1773, 0.0278, 0.3362], ["S", "8f", 0.021, 0.1267, 0.3848], ["S", "8f", 0.0341, 0.1338, 0.8969], ["S", "8f", 0.0454, 0.356, 0.4604], ["S", "8f", 0.0503, 0.3509, 0.332], ["S", "8f", 0.0505, 0.3483, 0.8263], ["S", "8f", 0.0679, 0.3733, 0.6204], ["S", "8f", 0.0821, 0.4445, 0.2177], ["S", "8f", 0.0863, 0.3658, 0.9706], ["S", "8f", 0.0935, 0.0479, 0.5278], ["S", "8f", 0.0951, 0.0302, 0.3158], ["S", "8f", 0.1503, 0.2248, 0.4515], ["S", "8f", 0.1599, 0.2024, 0.9277], ["S", "8f", 0.163, 0.1311, 0.1393], ["S", "8f", 0.1736, 0.4496, 0.1634], ["S", "8f", 0.1819, 0.3695, 0.7601], ["S", "8f", 0.1911, 0.1003, 0.7954], ["S", "8f", 0.1958, 0.1628, 0.3013], ["S", "8f", 0.2087, 0.1166, 0.6585], ["S", "8f", 0.2154, 0.0325, 0.0523], ["S", "8f", 0.2264, 0.0249, 0.4279]]}}, "notes_on_the_results": {"notes": ["It was stopped before it finished."]}, "run_times": {"this_calculation": ["The learned potential PET-MAD, first guess at the structure, which DFT may not use (136 atoms): 44 s on 4 vCPUs (AMD EPYC).", "VASP, rev-vdW-DF2 single point, unfinished, 2 runs (136 atoms, 3 k-points, spin-polarised, light settings): 10 h each on 32 vCPUs.", "Together these used 640 vCPU-hours."]}}